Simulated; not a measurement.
{"formula": "Sr9As4S15", "space_group": "R3m", "property": "large polarons", "method": {"name": "r²SCAN+rVV10, by Fröhlich's model and Feynman's solution of it, from the band masses, the Born charges and the vibrations at Γ, with the response to a field in r²SCAN", "program": "dft", "known_error": "In our tests on six simple semiconductors and halides, the electrons' coupling lay within 20% of the value that follows from measurements in five (listed by Devreese, arXiv:cond-mat/0004497) and was half of it in CuCl (whose measured phonon we took from memory), and holes, edges of d or f bands and compounds of Pb, Bi or Po weren't tested."}, "notes": ["Spin–orbit coupling is left out. Where an edge is made of the levels of As, other than s levels, it can change that carrier's mass severalfold, and the other values change with the mass.", "Masses are in electron masses, at the polar phonons' energy from each band edge, and α is the Fröhlich coupling. The model leaves out short-range forces, which can trap a carrier whatever its α.", "Here k is in the reciprocal vectors of the cell that is given.", "The remaining notes are on the crystal's structure and ground state.", "The gap in r²SCAN+rVV10 is typically 20 to 30% too narrow, by our tests."], "values": {"electron_frohlich_coupling": 1.88, "electron_polaron_binding_meV": 59, "electron_polaron_mass_m_e": 1.2, "hole_frohlich_coupling": null, "hole_polaron_binding_meV": null, "hole_polaron_mass_m_e": null, "mean_longitudinal_polar_phonon_meV": 31}, "structure": {"cell": {"a": 18.093, "c": 7.6}, "sites": [["Sr", "9b", 0.0844, 0.9156, 0], ["Sr", "18c", 0.1065, 0.4221, 0.1534], ["As", "3a", 0, 0, 0.5822], ["As", "9b", 0.1923, 0.8077, 0.7145], ["S", "9b", 0.146, 0.854, 0.3019], ["S", "9b", 0.2522, 0.7478, 0.891], ["S", "9b", 0.2694, 0.7306, 0.3888], ["S", "18c", 0.0264, 0.4197, 0.5011]], "relaxed_in": "r²SCAN+rVV10", "starting_structure": "a guess, made by putting other elements into another crystal's structure, and relaxing or resizing it with learned potentials"}, "ground_state": {"method": "r²SCAN+rVV10", "program": "dft", "energy_above_hull_meV_per_atom": 0, "magnetic_order": "none"}, "notes_on_the_results": {"notes": ["ε∞ is 5.09 and ε₀ is 10.1, and 1/ε∞ − 1/ε₀, as a mean over directions, is 0.0978. The longitudinal polar modes that screen most lie between 15 and 44 meV.", "Electrons, at the zone-boundary point k = (0.5, 0.5, 0): the conductivity mass is 0.83, and α uses ⟨√m⟩² = 0.81. Summed over the polar modes, α is 1.88, and with a mean phonon of 31 meV the length √(ħ/2mω) is 12.4 Å. The polaron is bound by 59.4 meV, and its mass is 1.2. With the band's anisotropy, the coupling adds to the polaron's mass, to first order, as α = 2.11 would in a round band. By direction and band, the masses run from about 0.49 to 2.2 or more, so one mass stands for them only roughly.", "Holes, at the zone-boundary point k = (0, 1, 0.5): the conductivity mass is 2.9, and α uses ⟨√m⟩² = 2.8, over 2 bands. Summed over the polar modes, α is 3.52, and with a mean phonon of 31 meV the length √(ħ/2mω) is 6.6 Å. The polaron is bound by 114 meV, and its mass is 6.8. The bands' mixing, which is left out, would make the polaron heavier. By direction and band, the masses run from about 1.4 to 6.3 or more, so one mass stands for them only roughly. The band is no ellipsoid, and by a rough estimate its warping could change the polaron's mass by over a fifth. None of these numbers for the holes counts as a value, since in r²SCAN+rVV10 another valley, or a flat stretch of the band, lies within 0.05 eV of their edge, and the model leaves that out.", "Each band within 0.12 eV of an edge is calculated out to 0.4 Å⁻¹ from it, and interpolated smoothly between the calculated directions. The conductivity mass is from the carriers' mean squared speed in those bands, by Boltzmann's weights. Their kT is set to two fifths of the phonons' energy, so that a parabolic band's current would be carried at that energy.", "For the coupling and the range of masses, a band is taken as a parabola in each direction, which understates α and the polaron's mass where it flattens further out. Where it doesn't reach the phonons' energy, the parabola is fitted where it comes nearest to that, and is rough. In the coupling, a split-off band counts by its Boltzmann factor at 300 K, or is left out if it's over 0.04 eV away and flat in some direction. A polaron's mass is the conductivity mass times the factor that Feynman's whole solution gives for the ellipsoid that best fits its band."]}, "run_times": {"this_property": ["r²SCAN+rVV10 finite-difference Γ-point phonons with their ground state (28 atoms, 28 k-points): 10 min on 16 vCPUs (Intel Xeon).", "r²SCAN DFPT permittivity and Born charges with their ground state (28 atoms, 28 k-points, further k-points of its own for the field's response): 52 s on 16 vCPUs (Intel Xeon).", "r²SCAN+rVV10 single point with band energies, 2 runs (28 atoms, 3×3×3 k-mesh): 58 s (bands at 56 k-points) and 1.9 min (bands at 105 k-points) on 16 vCPUs (Intel Xeon).", "Together these used 3.6 vCPU-hours."]}}